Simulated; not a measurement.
{"formula": "Rb2SrPbCl6", "space_group": "P2_1/c", "property": "refractive index and optical absorption", "method": {"name": "r²SCAN+rVV10 by independent particles, moved to HSE06's gap, without excitons, local fields, phonons or spin–orbit coupling", "program": "dft", "known_error": "In our tests on 54 crystals with direct gaps over 1.2 eV, it missed the refractive index measured below the gap by 3% on average, while Abbe numbers were about a quarter too high, and absorption near the edge was often only half the measured."}, "notes": ["The onsets share the error of HSE06's gap. In our tests on ten halides of Tl or Pb, HSE06 without spin–orbit coupling missed the measured gap by 0.3 eV on average, either way.", "In our tests on five halides of Tl or Pb, HSE06's gap with the coupling was 0.4 to 1.0 eV narrower than the measured one.", "Coordinates of k are in the reciprocal axes of the conventional cell.", "The remaining notes are on the crystal's structure and ground state.", "Without spin–orbit coupling, the gap in r²SCAN+rVV10 of a halide of Tl or Pb is typically about 10% too narrow.", "With spin–orbit coupling a gap in r²SCAN+rVV10 is usually too narrow, so it needn't be nearer the real one than the gap without."], "caution": "Some of these results are doubtful; see the notes after them.", "structure": {"cell": {"a": 7.468, "b": 8.01, "c": 13.151, "beta": 124.21}, "sites": [["Rb", "4e", 0.2787, 0.0786, 0.7505], ["Sr", "2a", 0, 0, 0], ["Pb", "2d", 0.5, 0, 0.5], ["Cl", "4e", 0.1385, 0.0347, 0.25], ["Cl", "4e", 0.2435, 0.6965, 0.0563], ["Cl", "4e", 0.3674, 0.1947, 0.0557]], "relaxed_in": "r²SCAN+rVV10", "starting_structure": "a calculated one from the Alexandria database"}, "values": {"refractive_index_at_long_wavelengths": 1.72, "electronic_permittivity": 2.97, "refractive_index_at_589_nm": 1.76, "birefringence_at_long_wavelengths": 0.008, "birefringence_at_589_nm": 0.008, "abbe_number": 31, "onset_of_direct_absorption_at_1_per_μm_eV": 5.49, "onset_above_band_gap_eV": 0.09, "onset_of_direct_absorption_at_10_per_μm_eV": 5.6, "direct_absorption_at_589_nm_per_μm": 0, "efficiency_of_an_ideal_solar_cell_0.5_μm_thick_by_direct_absorption_percent": 0.0}, "ground_state": {"method": "r²SCAN+rVV10", "program": "dft", "energy_above_hull_meV_per_atom": 35, "magnetic_order": "none"}, "notes_on_the_results": {"notes": ["Every transition is moved up by 0.58 eV, which makes the least direct gap 5.46 eV, as in HSE06. The band gap in HSE06 is 5.41 eV, and without phonons nothing is absorbed between the two.", "The transition across r²SCAN+rVV10's least direct gap, at the zone-boundary point k = (0.5, 0, 0), is allowed: its Kane energy 2|p|²/m is 1.28 eV, as a mean over polarisations. That is summed over the 2 transitions within about 0.03 eV of the lowest. Another strong transition lies only 0.06 eV higher, and isn't counted.", "The polarisations' onsets lie close together: their spread, from where one reaches 1 per μm to where all do, is 0.04 eV.", "Up to 12 eV, the mean ε₂, smoothed by 0.1 eV, has peaks of 4.1 at 5.9 eV, 4.3 at 7.0 eV, 3.0 at 8.6 eV and 3.2 at 10.0 eV.", "Spin–orbit coupling, which is left out, narrows the least direct gap by 0.87 eV, and may move the onsets by as much."]}, "run_times": {"this_property": ["HSE06 single point with band energies (20 atoms, 8 k-points, bands at 7 k-points): 53 s on 16 vCPUs (Intel Xeon).", "r²SCAN+rVV10 single point with independent-particle optics (20 atoms, 24 k-points, 12-point k-mesh for the optics, 206 bands, k·p interpolation between the k-points): 2.7 min on 4 vCPUs (Intel Xeon).", "r²SCAN+rVV10 single point with independent-particle optics (20 atoms, 24 k-points, 1 k-point for the optics, 71 empty bands): 30 s on 16 vCPUs (Intel Xeon).", "Together these used 33 vCPU-minutes."]}}